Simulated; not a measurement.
{"material": "amorphous SiO₂/largely crystalline HfO₂ with an oxide layer of 75% Ti and 25% In", "family": "dipole layers between amorphous silica and largely crystalline hafnia", "design": {"dopant": "In", "codopant": "Ti", "share": 75}, "added_cations_1e14_per_cm2": {"In": 1.81, "Ti": 5.44}, "method": "Learned potentials made this structure. NEP89 quenched the two films, and PET-MAD relaxed them, and then, with every mass set to 25 u, melted the middle of the stack at 5000 K, held it at 3200 K for 4.5 ps, cooled it to 1400 K in 9 ps and then to 100 K, and relaxed it. r²SCAN at 500 eV (PAW, Γ point, dipole correction) then relaxed it for up to 12 steps, towards 0.12 eV/Å. Atoms tagged 0 stayed where the potentials put them, and those tagged 2 moved as one body. The undoped stacks' and crystalline oxides' values were calculated beforehand in the DFT code, with the same PAW files. A threshold shift is the vacuum step of a blank, which is the same stack with a layer of HfO₂, less this stack's.", "check_against_measurements": "This method missed its check: for six elements, differences between mean shifts were 0.32 V off, where 0.25 was allowed and predicting no change gives 0.44. That supports a large change's direction, and not its size. The other quantities are unchecked. No measured shift was compared for In. Measured with Ti alone, in other stacks: about +0.25 V for 1 nm of its oxide (Maeng et al., Applied Physics Letters 96, 082905, 2010).", "limits": "There is no silicon channel, gate metal or fixed charge, and the layer was put at the interface by hand. The potentials have no explicit long-range electrostatics. PET-MAD's energies favour large dipoles more than r²SCAN's do, so it probably exaggerates differences between layers. The slab's free faces can set its gap. The melt's height is fixed by an assumed volume for each oxide, which the added thickness mostly repeats.", "note": "This is one small glass. Its step scatters from glass to glass by 0.6 to 1.2 V, depending on the layer, so only the mean of many is a prediction. A state's shares are as the DFT code divides it among the atoms, and another division would give other shares.", "zero_of_the_shifts": "The blank only adds HfO₂ to HfO₂, which should shift nothing, yet its vacuum step lies 0.26 ± 0.05 V from that of the stack with no layer, for an unknown cause. So the zero of these shifts is unsure by about that much, and those from the blank were mostly more negative than the measured ones. This layer's mean shift is negative from the blank and positive from the stack with no layer, so the calculation doesn't show which way it moves a threshold.", "threshold_shift_of_all_cells_V": {"mean": -0.133, "standard_error": 0.06, "cells": 127, "mean_from_the_stack_with_no_layer": 0.128}, "r2SCAN": {"vacuum_step_hafnia_less_silica_eV": -1.403, "slab_gap_eV": 3.355, "highest_filled_state_shares": {"O": 0.94, "Si": 0.0, "Hf": 0.03, "Ti": 0.02, "In": 0.0}, "lowest_empty_state_shares": {"O": 0.21, "Si": 0.01, "Hf": 0.01, "Ti": 0.7, "In": 0.07}, "threshold_shift_V": -0.524, "largest_force_left_eV_per_angstrom": 0.075, "dopants": {"In": {"effective_coordination_number": 3.84, "oxygen_bond_angstrom": 2.064, "share_of_its_oxygens_on_Si": 0.17, "share_of_its_oxygens_on_Hf": 0.17}, "Ti": {"effective_coordination_number": 4.16, "oxygen_bond_angstrom": 1.85, "share_of_its_oxygens_on_Si": 0.32, "share_of_its_oxygens_on_Hf": 0.45}}, "Si_O_Si_bridges": 44, "oxygens_on_one_Si": 8, "O_O_bonds": 0}, "structure_from_the_learned_potentials": {"cell_angstrom": [10.5, 10.5, 29.0], "elements": "O O O O Si O O Si Si Si O O Si O O O O Si Si O O O O O Si Si O Si O O O O O Si Si Si O Si Si Si Si O O O O O O Si O O O O O O O O O O Si Si Si O O Si O O Si O O O Si O O O O O Hf O O Hf O O O O Hf O O O O O O O Hf O Hf O Hf O O Hf O O Hf Hf Hf Hf O Hf Hf O O Hf O O Hf O O O O O O Hf Hf O Hf O O O O O Hf Hf Hf O O Hf O Hf O O Hf O O O Ti Ti O Ti O O In O O O O O O Ti O O O O In Ti Ti O O", "tags": "10110100000110001001000101100101011111111000110110010101111011101001000121111222212212211111221112221112111221121212212121112112121222221221122211111111111111111111111", "positions_angstrom": [[2.916, 8.949, 9.308], [8.428, 9.501, 7.42], [1.205, 2.836, 9.601], [2.321, 6.309, 10.488], [6.46, 1.243, 5.944], [2.533, 6.182, 15.086], [7.334, 5.438, 5.661], [0.918, 10.482, 6.458], [5.293, 10.36, 8.188], [8.407, 6.592, 6.119], [3.147, 2.494, 6.027], [0.7, 6.716, 13.011], [6.609, 8.374, 13.42], [2.041, 4.934, 5.997], [6.105, 4.55, 7.91], [6.341, 0.931, 7.536], [5.102, 10.27, 9.801], [0.314, 2.493, 8.27], [7.405, 8.448, 8.116], [1.062, 0.011, 10.23], [0.814, 1.424, 7.18], [8.409, 8.034, 5.288], [5.873, 8.886, 7.727], [4.701, 5.507, 9.795], [0.693, 5.272, 6.865], [3.986, 9.29, 10.482], [8.818, 0.925, 13.857], [3.574, 0.929, 6.072], [9.287, 2.164, 8.664], [5.088, 2.924, 9.993], [3.861, 0.274, 7.548], [3.197, 10.003, 11.712], [2.281, 0.068, 5.56], [1.338, 9.273, 9.208], [1.745, 0.235, 11.718], [10.473, 5.5, 12.207], [4.137, 5.799, 12.387], [0.923, 6.515, 9.684], [8.744, 1.837, 10.16], [5.644, 5.457, 12.84], [7.925, 9.389, 10.976], [7.872, 6.982, 7.611], [10.147, 10.115, 5.509], [5.003, 0.852, 5.274], [6.725, 9.29, 12.072], [0.472, 8.056, 9.773], [0.218, 3.897, 7.529], [6.227, 3.052, 11.181], [1.954, 1.83, 11.897], [9.927, 5.966, 6.094], [1.153, 6.205, 8.092], [8.878, 5.942, 18.06], [7.592, 0.254, 5.283], [0.806, 10.276, 12.946], [3.555, 4.084, 8.037], [7.601, 2.907, 10.377], [4.534, 7.848, 10.923], [6.643, 6.756, 13.068], [0.87, 2.804, 11.196], [6.264, 4.364, 6.279], [3.88, 6.359, 10.86], [8.146, 0.361, 10.355], [10.288, 5.774, 10.588], [4.898, 4.13, 8.951], [9.892, 2.119, 11.287], [6.743, 2.852, 5.829], [3.355, 4.049, 6.412], [0.876, 4.125, 12.122], [0.94, 9.397, 7.662], [4.732, 4.597, 5.723], [8.635, 9.6, 5.811], [7.612, 8.434, 9.72], [4.604, 9.471, 21.911], [4.937, 8.853, 16.649], [5.143, 8.704, 13.973], [5.564, 2.108, 18.486], [9.972, 4.253, 18.406], [7.372, 0.725, 23.671], [2.074, 9.469, 21.705], [0.832, 2.471, 23.293], [7.372, 7.727, 23.682], [7.906, 6.311, 15.604], [7.372, 4.22, 23.677], [4.929, 4.225, 23.719], [4.092, 0.663, 18.21], [4.929, 7.719, 23.722], [4.608, 2.473, 21.906], [0.773, 7.468, 19.58], [8.212, 0.7, 19.786], [3.817, 4.087, 16.391], [3.292, 4.157, 20.039], [3.273, 7.786, 20.098], [6.077, 2.472, 23.3], [9.851, 9.471, 21.914], [4.392, 4.003, 18.286], [3.734, 6.057, 18.25], [7.239, 2.636, 19.464], [4.93, 0.724, 23.722], [7.323, 5.98, 21.722], [6.076, 9.471, 23.303], [8.197, 3.308, 14.955], [0.456, 9.55, 17.8], [9.781, 0.76, 18.16], [0.827, 5.972, 23.296], [1.747, 2.407, 19.676], [1.567, 9.253, 19.641], [0.424, 2.464, 18.139], [3.489, 7.721, 22.19], [6.072, 5.972, 23.303], [0.71, 4.282, 19.985], [8.511, 2.611, 17.959], [8.736, 7.723, 22.204], [0.083, 6.778, 15.923], [7.322, 9.473, 21.718], [7.575, 6.033, 19.535], [4.606, 5.974, 21.903], [10.184, 4.225, 23.724], [8.574, 4.194, 20.062], [2.126, 7.725, 23.669], [6.318, 7.442, 18.851], [9.852, 5.975, 21.91], [2.018, 5.939, 19.554], [7.338, 9.297, 19.422], [3.145, 0.715, 20.027], [3.492, 4.223, 22.188], [5.548, 0.675, 15.229], [3.055, 2.424, 18.185], [2.079, 2.474, 21.705], [8.476, 7.784, 20.149], [2.126, 4.218, 23.662], [4.447, 7.951, 18.381], [3.494, 0.722, 22.188], [8.74, 4.224, 22.202], [10.185, 0.723, 23.722], [9.855, 2.475, 21.91], [0.831, 9.469, 23.295], [0.117, 0.856, 16.177], [8.742, 0.723, 22.2], [2.125, 0.72, 23.659], [6.222, 4.497, 19.088], [8.954, 7.907, 16.194], [2.076, 5.978, 21.709], [10.183, 7.72, 23.726], [7.328, 2.477, 21.716], [9.597, 9.789, 13.499], [4.385, 9.769, 15.254], [6.322, 4.595, 11.663], [1.253, 7.356, 14.67], [9.204, 9.004, 11.9], [9.092, 5.179, 13.013], [10.072, 2.334, 14.839], [2.408, 8.905, 15.128], [6.011, 4.615, 14.179], [3.082, 0.539, 16.308], [6.013, 2.031, 12.376], [0.983, 3.679, 15.2], [0.521, 0.612, 19.795], [1.518, 10.042, 16.317], [1.286, 5.107, 17.716], [7.91, 8.714, 14.396], [2.876, 9.357, 18.102], [5.43, 9.835, 19.094], [6.827, 1.84, 14.209], [2.161, 4.712, 16.074], [7.84, 5.074, 14.363], [10.336, 9.001, 15.037], [8.347, 9.388, 17.651]]}, "structure_after_r2SCAN": {"cell_angstrom": [10.5, 10.5, 29.0], "elements": "O O O O Si O O Si Si Si O O Si O O O O Si Si O O O O O Si Si O Si O O O O O Si Si Si O Si Si Si Si O O O O O O Si O O O O O O O O O O Si Si Si O O Si O O Si O O O Si O O O O O Hf O O Hf O O O O Hf O O O O O O O Hf O Hf O Hf O O Hf O O Hf Hf Hf Hf O Hf Hf O O Hf O O Hf O O O O O O Hf Hf O Hf O O O O O Hf Hf Hf O O Hf O Hf O O Hf O O O Ti Ti O Ti O O In O O O O O O Ti O O O O In Ti Ti O O", "tags": "10110100000110001001000101100101011111111000110110010101111011101001000121111222212212211111221112221112111221121212212121112112121222221221122211111111111111111111111", "positions_angstrom": [[2.93, 8.93, 9.288], [8.428, 9.501, 7.42], [1.244, 2.758, 9.58], [2.356, 6.308, 10.476], [6.46, 1.243, 5.944], [2.647, 5.55, 14.976], [7.334, 5.438, 5.661], [0.918, 10.482, 6.458], [5.293, 10.36, 8.188], [8.407, 6.592, 6.119], [3.147, 2.494, 6.027], [0.713, 6.502, 12.995], [6.752, 8.125, 13.301], [2.041, 4.934, 5.997], [6.105, 4.55, 7.91], [6.341, 0.931, 7.536], [5.114, 10.274, 9.802], [0.314, 2.493, 8.27], [7.405, 8.448, 8.116], [1.07, -0.06, 10.262], [0.814, 1.424, 7.18], [8.409, 8.034, 5.288], [5.873, 8.886, 7.727], [4.747, 5.486, 9.81], [0.693, 5.272, 6.865], [4.01, 9.264, 10.455], [8.793, 0.538, 13.717], [3.574, 0.929, 6.072], [9.287, 2.164, 8.664], [5.018, 2.86, 9.93], [3.861, 0.274, 7.548], [3.232, 9.922, 11.719], [2.281, 0.068, 5.56], [1.348, 9.233, 9.202], [1.781, 0.143, 11.736], [10.492, 5.319, 12.159], [4.193, 5.789, 12.357], [0.945, 6.476, 9.688], [8.786, 1.749, 10.155], [5.701, 5.385, 12.756], [8.034, 9.27, 10.957], [7.872, 6.982, 7.611], [10.147, 10.115, 5.509], [5.003, 0.852, 5.274], [6.877, 9.264, 12.115], [0.483, 8.012, 9.764], [0.218, 3.897, 7.529], [6.118, 2.829, 11.152], [1.986, 1.732, 11.895], [9.927, 5.966, 6.094], [1.153, 6.205, 8.092], [9.139, 5.081, 17.965], [7.592, 0.254, 5.283], [0.873, 10.165, 12.984], [3.555, 4.084, 8.037], [7.505, 2.633, 10.39], [4.59, 7.832, 10.867], [6.822, 6.598, 12.726], [0.927, 2.712, 11.174], [6.264, 4.364, 6.279], [3.914, 6.354, 10.849], [8.374, 0.21, 10.342], [10.317, 5.684, 10.558], [4.898, 4.13, 8.951], [9.91, 2.116, 11.281], [6.743, 2.852, 5.829], [3.355, 4.049, 6.412], [1.005, 4.043, 12.061], [0.94, 9.397, 7.662], [4.732, 4.597, 5.723], [8.635, 9.6, 5.811], [7.581, 8.371, 9.716], [4.941, 8.711, 21.834], [5.186, 8.386, 16.614], [5.265, 8.269, 13.866], [5.892, 1.376, 18.378], [10.314, 3.514, 18.343], [7.71, -0.036, 23.594], [2.412, 8.709, 21.628], [1.17, 1.711, 23.216], [7.71, 6.967, 23.606], [8.09, 5.894, 15.542], [7.71, 3.46, 23.6], [5.267, 3.465, 23.642], [4.427, -0.104, 18.136], [5.266, 6.959, 23.645], [4.946, 1.713, 21.829], [1.148, 6.799, 19.449], [8.543, -0.014, 19.735], [3.982, 3.383, 16.281], [3.64, 3.426, 19.94], [3.672, 6.974, 20.041], [6.415, 1.712, 23.223], [10.188, 8.71, 21.837], [4.689, 3.264, 18.162], [4.085, 5.335, 18.14], [7.534, 1.917, 19.392], [5.268, -0.036, 23.645], [7.661, 5.22, 21.645], [6.414, 8.711, 23.226], [8.066, 2.899, 14.796], [0.93, 9.067, 17.553], [10.046, 0.095, 18.11], [1.165, 5.212, 23.219], [2.092, 1.672, 19.602], [1.93, 8.581, 19.572], [0.774, 1.731, 18.074], [3.827, 6.961, 22.114], [6.41, 5.212, 23.226], [1.069, 3.561, 19.904], [8.818, 1.885, 17.879], [9.074, 6.963, 22.127], [0.292, 6.418, 15.964], [7.66, 8.713, 21.641], [7.889, 5.28, 19.427], [4.944, 5.213, 21.826], [10.522, 3.465, 23.647], [8.903, 3.435, 19.996], [2.463, 6.964, 23.592], [6.706, 6.746, 18.681], [10.19, 5.215, 21.833], [2.373, 5.24, 19.469], [7.673, 8.564, 19.4], [3.485, -0.013, 19.969], [3.83, 3.462, 22.111], [5.607, 0.188, 15.163], [3.4, 1.672, 18.117], [2.417, 1.714, 21.628], [8.803, 7.016, 20.072], [2.463, 3.458, 23.585], [4.799, 7.228, 18.303], [3.832, -0.038, 22.111], [9.078, 3.464, 22.126], [10.523, -0.037, 23.645], [10.193, 1.715, 21.833], [1.168, 8.709, 23.218], [0.052, 0.358, 16.016], [9.08, -0.037, 22.123], [2.463, -0.041, 23.582], [6.52, 3.754, 19.013], [9.144, 7.498, 16.019], [2.414, 5.218, 21.632], [10.521, 6.96, 23.65], [7.665, 1.717, 21.639], [9.692, 9.449, 13.423], [4.5, 9.235, 15.219], [6.283, 4.335, 11.695], [1.461, 6.849, 14.649], [9.308, 8.722, 11.814], [9.138, 4.879, 12.943], [9.941, 1.937, 14.829], [2.576, 8.377, 14.94], [6.002, 4.688, 14.182], [3.184, -0.126, 16.276], [5.83, 1.782, 12.312], [0.964, 3.143, 15.228], [0.826, -0.132, 19.73], [1.528, 9.644, 15.961], [1.58, 4.467, 17.64], [8.04, 8.369, 14.316], [3.311, 8.621, 18.181], [5.795, 9.112, 19.086], [6.797, 1.305, 14.0], [2.346, 4.064, 15.974], [7.855, 4.7, 14.278], [10.505, 8.558, 14.857], [8.728, 8.777, 17.62]]}, "run_times": ["melt and quench of 2 cells with the learned potential PET-MAD, 64 runs (167 atoms): 2,274 to 6,223 s each on 4 vCPUs (AMD EPYC, Intel Xeon).", "r²SCAN relaxation, 128 runs (167 atoms): 106 to 886 s each on 16 vCPUs (AMD EPYC, Intel Xeon).", "HSE06 single point, 4 runs (167 atoms): 436 to 831 s each on 16 vCPUs (AMD EPYC, Intel Xeon)."]}